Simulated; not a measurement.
{"film": "amorphous In–Ga–Zn oxide (In:Ga:Zn = 5:1:6)", "defect": "one H in an oxygen vacancy", "method": "Plane-wave PAW DFT in VASP 6.6.1, with the potentials In_d, Ga_d_GW, Zn, O and H, at 450 eV, in a periodic amorphous cell of about 72 metal atoms, made self-consistent at the one k-point (¼, ¼, ¼). Each run begins with a rough one in PBEsol, which in a charged cell gives a BRMIX warning, as it starts from neutral atoms. Every run is a single point at a structure that r²SCAN relaxed in our DFT code, in a cell that a learned potential had quenched. A defect's structure is a minimum from a search about one site. It needn't be the lowest there, nor its charge the stable one. The cell has one defect for about 100 O, and a uniform background cancels any charge. Its O are matched to the perfect film's by the least movement, which also names any vacant site, and a distance from the defect is from the nearest of that site and its H. r²SCAN and LAK are meta-GGAs, and HSE06 is a screened hybrid. A shift is a core electron's binding energy, as XPS sees it, less its element's mean in the perfect cell. An initial-state shift has no hole, and is that of the depth of r²SCAN's 1s level, for the metals too. A shift with the hole comes from the cost in total energy of taking an electron from one atom's O 1s, In 3d, Ga 2p or Zn 2p shell and out of the cell, while the valence electrons relax, without spin, and the atoms and the other core electrons are held. That cost less the 1s level's depth is set against its mean over eight O, or two atoms of that metal, drawn at random from the perfect cell, and the difference is added to the initial-state shift. A defect's cell is aligned with the perfect one on the levels of the half of the atoms that lie furthest from the defect. The atoms described are any hydroxyl's O, the nearest metal to any H on metal and, where electrons are trapped, the nearby metal or pair of metals whose spheres gain most s electrons in r²SCAN. Beside an H, those must also match the metals that hold the electrons in our DFT code. If that leaves no O or no metal, the most changed one is added, which is that within 4 Å whose 1s level the defect moves most, up or down. In, Ga and Zn count as bonded to O within 2.65, 2.35 and 2.5 Å, and to H within 2.45, 2.2 and 2.25, and H to O within 1.3.", "film's_making": "The film is modelled by 7 cubic, periodic and stoichiometric cells of 162 atoms, with no surface and no hydrogen of their own. A learned potential cooled each from a melt, at 10 K/ps from 1,900 to 700 K, at no pressure. 1 more of this film's cells was dropped for beginning to crystallise. r²SCAN relaxed the cells to zero pressure, though a cube keeps a shear stress of about 1 GPa, and aged them: it put a vacancy (neutral, and +2) or a proton at each O, or a hydride beside each metal atom, relaxed, undid that and relaxed again, and kept any form that was over 0.04 eV lower with no O–O or metal–metal bond. A wider search can still find lower ones. A sputtered or ALD film isn't made so, and its structure may differ.", "known_errors": "An initial-state shift can have the wrong sign beside a defect: in our first 450 or so defects, r²SCAN's hole added 0.4 to 1.0 eV at a hydroxyl, and took 0.3 to 1.0 eV from a metal with trapped electrons, 0.2 ± 0.1 from a hydride's metal and 0.1 ± 0.2 from an O beside a vacancy. Beside a charged defect that was alone, with no free carriers, the shifts would be roughly 0.2 eV higher for each positive charge and lower for each negative one, which can be 100% of them, and that isn't added. The few drawn atoms leave the zero of the shifts with a hole unsure by about 0.04 eV, or 8% of a shift of 0.5 eV. In five defects' cells, a cutoff of 600 eV or four k-points moved r²SCAN's shifts by at most 0.01 eV, or 2% of their mean size. Between gases, such shifts were within about 5% of those of PySCF with all electrons, though each metal had only two or three gases. No larger cell was tried, and no second code has repeated a film.", "lab_check": "Against hydroxyls' measured O 1s shifts in eight crystalline hydroxides and oxyhydroxides, r²SCAN's were 14% (0.16 eV) off on average, mostly too small, which passes our bar of 25%. LAK's and HSE06's were 12% off. In amorphous InGaZnO₄, ZnGa₂O₄ and ZnAl₂O₄, seven separations of O 1s from a metal's line, less the same in that metal's own oxide, were 92% (0.23 eV) off in r²SCAN, which misses that bar, though the sources themselves scatter by 0.1 to 0.3 eV. The shifts of metal–metal bonds in GaSe and InSe had the right sign and were 33% too small, but are too few for a test. No shift at a vacancy or a hydride was checked.", "series": "XPS shifts: single H atoms in oxygen vacancies in amorphous In–Ga–Zn oxide (In:Ga:Zn = 5:1:6)", "cell": {"name": "cell 1, site 149", "atoms_with_no_defect": "In30 Ga6 Zn36 O90", "side_Å": 12.66, "film's_density_g/cm³": 6.14}, "charge": "+1", "hydrogen_is": "H on metal", "metals_about_the_vacant_site_in_the_perfect_film": "In2Zn2", "atoms_within_4_Å_of_the_defect_or_described_below,_by_their_numbers_in_this_cell,_xyz_in_Å": "the vacant site: 0.16 0.54 1.08; H 161: 0.00 0.00 0.00; In 25: -1.79 -0.16 0.06; Zn 40: 0.72 -1.40 1.06; Zn 61: -0.42 0.52 3.39; O 82: 2.35 -0.37 0.41; O 143: -2.03 0.30 2.10; O 90: 1.11 1.56 -1.59; In 26: 2.21 1.68 0.12; O 129: -1.13 -2.13 1.00; Zn 63: 2.02 -1.36 -1.30; O 115: -2.12 1.99 -0.26; Zn 58: -1.91 2.55 1.68; Zn 39: -0.69 2.34 -1.69; O 88: 2.22 2.58 2.03; O 121: -0.77 2.42 3.38; O 94: 1.33 -2.91 -0.22; O 148: -1.15 0.55 -3.06; O 113: 1.58 -2.09 2.67; O 133: 1.44 0.60 4.21; O 85: -3.18 -1.23 -1.01; O 92: -0.73 -1.24 4.16; Zn 42: 3.03 1.37 3.40; O 83: 1.31 -1.83 -3.05; Zn 51: 3.32 -1.45 1.88; In 17: -0.54 -3.91 0.07; In 13: -2.16 -2.23 2.80", "atoms": [{"line": "O 1s of atom 82", "is": "the most changed O within 4 Å", "neighbours_(and_how_many_O_each_metal_has)": "Zn at 2.01 Å (4 O), Zn at 2.04 Å (4 O), Zn at 2.06 Å (4 O), In at 2.08 Å (4 O)", "from_the_defect_Å": 2.42, "in_the_perfect_film": "Zn at 1.97 Å (4 O), Zn at 2.02 Å (4 O), In at 2.11 Å (5 O), Zn at 2.12 Å (5 O)", "moved_from_there_Å": 0.27, "initial-state_shift_in_r²SCAN_eV": 0.27, "of_which_the_change_from_the_perfect_film_eV": 0.54, "shift_with_the_hole_eV": {"r²SCAN": 0.13, "LAK": 0.1, "HSE06": 0.14}}, {"line": "In 3d of atom 25", "is": "the nearest metal to an H on metal", "neighbours": "O at 2.06, 2.10, 2.20 and 2.28 Å; H at 1.80 Å; nearest metal Zn at 2.97 Å", "from_the_defect_Å": 1.8, "in_the_perfect_film": "O at 2.07, 2.08, 2.17, 2.17 and 2.23 Å; nearest metal Zn at 3.01 Å", "moved_from_there_Å": 0.15, "initial-state_shift_in_r²SCAN_eV": 0.29, "of_which_the_change_from_the_perfect_film_eV": 0.12, "shift_with_the_hole_eV": {"r²SCAN": 0.11, "LAK": 0.1, "HSE06": 0.11}}], "other_atoms_within_4_Å": {"columns": "the atom (and its neighbours), its distance from the defect in Å, its initial-state shift in r²SCAN, and the change in that from the perfect film, in eV", "rows": ["Zn 40 (4 O and 1 H, was 5 O) 1.90 0.48 0.68", "Zn 61 (4 O, was 5 O) 2.38 0.44 0.73", "O 143 (In3Zn2, was In3Zn) 2.42 -0.01 0.47", "O 90 (In2Zn) 2.49 0.06 0.27", "In 26 (4 O, was 5 O) 2.54 0.37 0.55", "O 129 (In3Zn) 2.61 0.13 0.12", "Zn 63 (4 O) 2.76 0.12 0.20", "O 115 (InZn3) 2.92 0.31 -0.11", "Zn 58 (5 O, was 4 O) 2.95 -0.10 -0.09", "Zn 39 (5 O) 2.97 -0.10 0.01", "O 88 (In2Zn2) 3.06 0.29 0.23", "O 121 (InZn3) 3.11 0.44 0.12", "O 94 (In2Zn2) 3.21 -0.13 0.12", "O 148 (In3Zn) 3.32 -0.12 0.07", "O 113 (Zn4) 3.38 0.05 0.15", "O 133 (Zn4) 3.39 0.12 0.26", "O 85 (In2Zn2) 3.56 0.29 0.14", "O 92 (In2Zn2) 3.66 0.01 0.15", "Zn 42 (4 O) 3.78 -0.05 0.14", "O 83 (In2Zn2, was InZn2) 3.79 0.10 0.27", "Zn 51 (4 O) 3.81 0.12 0.07", "In 17 (5 O) 3.95 -0.32 0.05", "In 13 (6 O) 4.00 -0.05 0.17"]}, "initial-state_shifts_in_r²SCAN_of_the_cell's_89_O": {"mean_change_from_the_perfect_film_of_the_14_within_4_Å_eV": 0.2, "greatest_eV": {"here": 1.1, "at_the_same_sites_in_the_perfect_film": 1.07}, "number_over_+0.8_eV": {"here": 2, "at_the_same_sites_in_the_perfect_film": 1}}, "rough_addition_to_the_shifts_beside_the_defect_if_it_were_alone,_with_no_background_or_free_carriers,_as_a_point_charge_in_the_film's_calculated_static_permittivity_eV": 0.2, "mean_seconds_for_one_hole_on_16_vCPUs,_with_the_last_two_starting_from_r²SCAN's_orbitals": {"the start in PBEsol": 268, "r²SCAN": 398, "LAK": 494, "HSE06": 2764}, "run_times": ["r²SCAN ground state, with core levels and field gradients, in VASP, 2 runs (162 atoms): 570 to 756 s each on 16 vCPUs (AMD EPYC, Intel Xeon).", "single points with a core hole in r²SCAN, then LAK, then HSE06, in VASP, 2 runs (162 atoms): 3,124 to 4,725 s each on 16 vCPUs (AMD EPYC, Intel Xeon).", "LAK ground state, with core levels and field gradients, in VASP (162 atoms): 452 s on 16 vCPUs (AMD EPYC).", "HSE06 ground state, with core levels and field gradients, in VASP (162 atoms): 2,560 s on 16 vCPUs (AMD EPYC)."]}